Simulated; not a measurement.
{"material": "amorphous Ti₅₄Zr₄₆", "family": "amorphous metals", "design": {"base": "Ti", "second": "Zr", "second_percent": 46, "third": null, "third_percent": 0, "fourth": null, "fourth_percent": 0}, "nominal_atomic_percent": {"Ti": 54.0, "Zr": 46.0}, "method": "One cell of this glass, which learned potentials quenched from the melt and DFT then relaxed. One cell's values scatter about the glass's. So fast a quench leaves more disorder than a real glass has, and the composition may really crystallise or unmix. VASP then calculated the cells in r²SCAN at one k-point, without spin. A cell counts as relaxed if no force is over 0.15 eV/Å. For the moduli, our DFT code relaxed the atoms of this cell further, to a tolerance of 0.01 eV/Å, in r²SCAN at one k-point, at VASP's volume and with spin treated as in VASP. Atoms moved by up to 0.78 Å, so the moduli are of a slightly different structure from the other values'. Our DFT code then relaxed the atoms again under each of six strains, at ±1%. A cell gives no moduli if an atom then moves by over 0.15 Å. One k-point is coarse for a metal, so a finer mesh could move the moduli either way. The moduli are Voigt's averages, an upper bound. Neighbours are counted within the mean of their solid-angle shells, and their means are over the atoms. The mean bond length averages each kind of bond's median. The formation energy is from the elements' crystals and molecules, whose runs had their own cutoff and k-meshes, with no correction.", "check_against_measurements": {"summary": "Against measurements on amorphous metals, this method's mean error, and its root-mean-square error in a change, were: density 3% high and 9% (31 cases); Young's modulus 9% low and 17% (58 cases, and 2 with no value). Over amorphous materials of all sorts, they were 1% high and 2% for 50 bond lengths, and 1% high and 13% for 53 coordination numbers. No formation energy or thermal conductivity was compared. Magnetisations were compared almost only for alloys rich in Fe, Co and Ni. The spins start parallel, so a dilute alloy can keep a moment here and really be no ferromagnet, as Co₄₅Y₅₅ did, with 0.12 T. Moduli for which DFT relaxed the atoms under strain, as here, weren't compared with measurements. In those that were, a learned potential proposed how the atoms shift, which relaxes them less fully, and so gives stiffer values. So this record's method is probably further below measured moduli, on average, than that comparison shows.", "properties": {"density": {"bar": "missed, with an error in a change of 9%, against a bar of 5.5% and 80% for predicting no change", "least_change_taken_as_resolved": "10%"}, "Young's modulus": {"bar": "unchecked", "least_change_taken_as_resolved": "22%"}}}, "atoms_in_the_cell": {"Ti": 54, "Zr": 46}, "density_g_per_cm3": 5.606, "youngs_modulus_gpa": 67.514, "mean_coordination": 12.0, "mean_bond_length_angstrom": 3.04, "formation_energy_ev_per_atom": 0.139, "bulk_modulus_gpa": 97.365, "shear_modulus_gpa": 24.383, "failures": [], "structure_from_the_learned_potential": {"cubic_cell_side_angstrom": 12.613, "positions_angstrom": {"Ti": [[9.214, 1.696, 0.165], [10.677, 3.607, 1.563], [4.521, 9.692, 2.347], [3.027, 1.567, 3.922], [10.882, 6.671, 5.488], [7.26, 10.995, 6.052], [9.789, 6.198, 1.111], [6.396, 8.903, 7.237], [8.271, 9.064, 11.553], [10.826, 7.332, 8.294], [3.527, 8.88, 11.185], [7.613, 6.058, 11.335], [10.297, 4.101, 11.493], [5.676, 5.67, 9.317], [8.05, 4.161, 0.697], [11.81, 2.56, 9.877], [6.501, 0.836, 8.885], [5.406, 10.363, 9.586], [5.802, 7.876, 10.767], [8.926, 3.851, 5.951], [7.414, 12.343, 11.488], [7.947, 7.606, 9.104], [2.377, 11.34, 3.877], [10.147, 6.861, 10.968], [5.228, 4.922, 12.126], [1.498, 3.104, 5.674], [1.215, 3.766, 11.779], [4.688, 0.014, 10.957], [6.862, 3.697, 7.817], [12.548, 5.472, 9.981], [2.037, 0.401, 6.271], [7.264, 8.511, 4.595], [3.363, 0.772, 8.73], [10.257, 1.434, 5.142], [0.452, 1.07, 4.095], [12.044, 1.686, 7.027], [4.953, 7.147, 3.443], [9.183, 5.082, 9.0], [12.152, 9.802, 7.764], [6.383, 3.918, 4.848], [8.506, 6.459, 6.688], [7.473, 0.281, 1.841], [3.226, 7.482, 5.679], [5.845, 5.068, 2.204], [7.888, 10.76, 8.975], [7.139, 10.364, 2.529], [1.53, 7.752, 0.213], [1.577, 0.455, 1.728], [12.237, 5.664, 0.094], [10.773, 0.879, 2.44], [3.775, 4.558, 4.266], [5.347, 2.462, 2.872], [4.783, 9.632, 5.08], [4.4, 7.455, 0.649]], "Zr": [[0.924, 3.411, 2.434], [0.179, 12.492, 8.932], [11.289, 3.991, 4.323], [4.409, 2.394, 6.495], [12.367, 10.707, 2.386], [9.962, 0.203, 10.453], [11.281, 8.63, 0.37], [12.571, 8.755, 5.015], [9.812, 8.741, 3.142], [1.002, 7.048, 7.588], [12.091, 6.701, 2.692], [9.906, 12.107, 7.391], [7.528, 3.114, 10.581], [8.504, 5.843, 3.693], [12.03, 11.567, 5.437], [5.79, 6.253, 6.23], [2.372, 10.613, 0.537], [1.186, 5.803, 4.703], [2.01, 0.939, 11.262], [2.159, 10.069, 6.731], [12.081, 1.56, 0.081], [5.538, 12.386, 4.187], [8.35, 2.682, 3.223], [6.084, 2.093, 0.098], [4.747, 11.742, 7.043], [2.188, 8.388, 3.042], [1.527, 3.062, 8.703], [2.743, 5.558, 1.613], [11.674, 4.499, 7.366], [2.887, 6.013, 10.688], [9.226, 2.221, 8.344], [9.572, 11.215, 0.72], [12.426, 11.218, 11.794], [3.385, 2.782, 0.698], [9.508, 9.247, 6.493], [7.252, 7.662, 1.345], [3.308, 5.1, 7.416], [4.314, 3.091, 10.043], [2.448, 10.88, 9.693], [4.479, 12.563, 1.506], [0.536, 8.408, 10.261], [3.888, 8.069, 8.41], [10.394, 9.863, 9.996], [5.817, 10.28, 12.534], [7.367, 1.346, 5.963], [9.209, 11.634, 3.988]]}}, "structure_relaxed_by_dft": {"cubic_cell_side_angstrom": 12.618, "positions_angstrom": {"Ti": [[9.35, 1.663, 0.042], [10.768, 3.542, 1.579], [4.441, 9.773, 2.299], [3.068, 1.855, 3.952], [10.95, 6.679, 5.576], [7.217, 11.06, 6.155], [9.764, 6.155, 1.227], [6.435, 8.765, 7.164], [8.297, 9.135, 11.593], [10.981, 7.395, 8.267], [3.465, 8.968, 11.138], [7.568, 6.217, 11.388], [10.353, 4.134, 11.435], [6.064, 5.641, 9.2], [8.137, 4.172, 0.554], [11.824, 2.384, 10.076], [6.454, 0.814, 8.837], [5.339, 10.272, 9.391], [5.507, 7.723, 10.636], [8.89, 3.911, 6.142], [7.39, 12.415, 11.549], [7.909, 7.903, 9.23], [2.456, 11.137, 4.03], [10.088, 6.92, 10.933], [5.274, 4.914, 12.085], [1.555, 3.167, 5.873], [1.165, 3.734, 11.823], [4.699, 12.578, 10.824], [6.67, 3.43, 7.9], [12.534, 5.529, 10.081], [1.952, 0.458, 6.15], [7.319, 8.737, 4.514], [3.258, 0.825, 8.622], [10.055, 1.455, 5.111], [0.268, 1.442, 4.163], [12.02, 1.691, 6.942], [5.116, 7.176, 3.461], [8.973, 4.997, 9.046], [12.234, 9.807, 7.701], [6.389, 3.927, 4.781], [8.562, 6.537, 6.877], [7.638, 0.437, 1.893], [3.228, 7.327, 5.699], [6.045, 5.099, 2.159], [7.834, 10.915, 9.098], [7.082, 10.475, 2.334], [1.55, 7.745, 0.254], [1.743, 0.338, 2.111], [12.255, 5.64, 0.167], [10.731, 0.802, 2.478], [3.834, 4.717, 4.291], [5.367, 2.534, 2.77], [4.736, 9.525, 5.052], [4.427, 7.47, 0.631]], "Zr": [[0.978, 3.524, 2.424], [0.146, 12.466, 8.878], [11.186, 4.029, 4.423], [4.378, 2.448, 6.443], [12.403, 10.651, 2.361], [9.934, 0.029, 10.392], [11.267, 8.537, 0.376], [0.033, 8.732, 5.006], [9.825, 8.753, 3.122], [1.012, 6.907, 7.609], [12.054, 6.717, 2.745], [9.905, 12.123, 7.321], [7.506, 3.059, 10.584], [8.465, 5.966, 3.866], [12.057, 11.615, 5.305], [5.806, 6.174, 6.165], [2.332, 10.704, 0.482], [1.15, 5.734, 4.723], [1.999, 0.863, 11.22], [2.225, 10.131, 6.714], [12.305, 1.437, 0.289], [5.467, 12.296, 4.103], [8.352, 2.907, 3.17], [6.143, 2.129, 0.083], [4.686, 11.861, 6.94], [2.342, 8.238, 3.063], [1.415, 3.085, 8.747], [2.937, 5.441, 1.467], [11.516, 4.479, 7.558], [2.858, 6.019, 10.787], [9.199, 2.116, 8.421], [9.595, 11.256, 0.718], [12.374, 11.18, 11.744], [3.322, 2.634, 0.641], [9.548, 9.268, 6.447], [7.305, 7.701, 1.371], [3.443, 5.047, 7.692], [4.263, 3.018, 10.121], [2.394, 10.909, 9.639], [4.64, 12.559, 1.365], [0.516, 8.406, 10.269], [3.797, 8.087, 8.327], [10.395, 9.739, 9.903], [5.798, 10.202, 12.345], [7.278, 1.288, 5.935], [9.132, 11.53, 4.026]]}}, "run_times": ["tight r²SCAN relaxation in our DFT code, 3 runs (100 atoms): 66 to 121 s each on 16 vCPUs (AMD EPYC).", "r²SCAN relaxations in our DFT code at a strain of each sign, 14 runs (100 atoms): 66 to 111 s each on 16 vCPUs (AMD EPYC, Intel Xeon)."]}